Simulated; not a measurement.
{"subject": "Diffusion of one Ir adatom on Ti(0001)", "series": ["Adatoms on Ti(0001), in which the adatom changes", "Ir adatoms on metals' close-packed faces, in which the substrate's metal changes"], "substrate": "The cell has Ti₆₄ and one adatom, in 11.60 × 11.60 Å at 60°, and is 22.2 Å high. It was cut from the hcp crystal (a = 2.901 Å in PBEsol, and r²SCAN+rVV10's c/a of 1.580), with close-packed rows along x, and its lowest 32 atoms are held. In PBEsol the slab's moments of over 0.3 μB are all parallel. The clean slab was relaxed in each semilocal method, also from one random shake, which found nothing lower by over 0.02 eV. No other reconstruction was tried, whatever the real face does.", "method": {"PBEsol": "Plane-wave PAW in the DFT code, with a cutoff of 420 eV (the middle of a smooth one), 3 × 3 k-points centred on Γ, Gaussian smearing of 0.15 eV extrapolated to zero, and a dipole correction. Spin is collinear, with a free moment. Each site and saddle is converged to 0.03 eV/Å on DFT's own forces, and each saddle's DFT curvature along its path is negative or nearly zero, unless a doubt says otherwise. Forces had an SCF tolerance of 1e-6 eV an atom, which is looser than the default. Each energy had the default, and the program's search for lower electronic states. In a magnetic slab that search keeps the order of the slab's moments.", "r²SCAN+rVV10": "Converged in the same way at its own lattice constant (+0.9%), with a cutoff of 570 eV. Its points began at PBEsol's, and it had no search of its own for other sites or paths.", "RPBE": "Converged in the same way at its own lattice constant (+2.3%), with a cutoff of 420 eV. Its points began at PBEsol's, and it had no search of its own for other sites or paths.", "search": "The learned potential PET-MAD-S v1.6.0 and then PET-OMAD-S v1.0.0, corrected to this case's 15 PBEsol points, proposed the structures. From 6 unlike places it found 1 site and traced 1 path between sites, and 6 exchanges with one surface atom, of which DFT followed the lowest if it came within about 0.6 eV of the hops. Every energy here is DFT's, but which sites a saddle joins, and the stability of each point in other directions, rest on that corrected potential. An exchange that DFT didn't follow can still end far below the adatom's lowest site.", "left_out": "The energies have no zero-point or thermal part, and no spin–orbit coupling. The cell is neutral, and the surface has no defects but those named."}, "known_errors": ["Against 87 measured barriers on flat faces, mostly of metals, r²SCAN+rVV10's median error is 26% (0.08 eV), more often too high than too low, which misses our mark of 20%. Between cases that share an adatom or a substrate and differ by over 0.1 eV, it has the right order in 169 of 186 pairs, with a mean error of 47% of the mean difference. The measurements have errors too, and those of different laboratories sometimes differ severalfold. On the 67 that all three have, the median errors are 25% in r²SCAN+rVV10, 26% in PBEsol and 19% in RPBE.", "Against 26 measured adsorption energies of metal atoms, nearly all on metals, r²SCAN+rVV10's median error is 26% (0.53 eV; always guessing the measured median gives 15%), and it binds too strongly in 21. That misses our mark of 10%.", "A harder search from other starts, begun on another potential, was made for 24 random cases of this sort. It changed none of 31 barriers by over 0.03 eV, and 2 more had a value in only one of the searches. Rearranged structures are only met by chance, and it met one over 0.1 eV below the usual search's lowest in 1 of those cases. In one its lowest site was 1.6 eV (20%) higher.", "In 15 random cases on flat metals, two more layers with a finer k-mesh and more vacuum changed barriers by a mean of 0.01 eV (2% of their mean size) and at most 0.03 eV, and adsorption energies by a mean of 0.04 eV (1% or less of their mean size) and at most 0.14 eV. In 1 case the larger cell gave no barrier. In one more the two cells' lowest sites were unlike structures, 2.8 eV apart.", "In 11 random cases on flat metals, a wider cell changed barriers by a mean of 0.01 eV (3% of their mean size) and at most 0.07 eV, and adsorption energies by a mean of 0.04 eV (1% of their mean size) and at most 0.11 eV. In one more the two cells' lowest sites were unlike structures, 1.1 eV apart."], "meanings": "An adsorption energy is from the clean slab and the free atom, and is negative where the atom binds. A barrier for hopping is the highest saddle on the lowest route that was found from the adatom's lowest site to a copy of it, less that site's energy. A structure counts as rearranged, and not as a site, if an atom of the slab has left its place, or if the adatom lies over 2 Å below where it would touch the slab from above (by covalent radii).", "doubts": ["Some of these results are doubtful; see the notes after them."], "energies_eV": {"barrier for hopping, in the easiest direction": {"PBEsol": 0.33, "r²SCAN+rVV10": 0.272, "RPBE": 0.293}, "adsorption energy": {"PBEsol": -9.241, "r²SCAN+rVV10": -8.038, "RPBE": -7.667}}, "agreement_between_methods": ["The barrier for hopping spans 0.058 eV among these 3 methods, or 19% of their mean size.", "The adsorption energy spans 1.574 eV among these 3 methods, or 19% of their mean size.", "They agree on the sign of each energy that more than one of them gives."], "rates_per_second": {"about": "At 25, 100, 250 and 400 °C, for crossing one copy of that saddle from the site that its barrier counts from, by transition-state theory with no tunnelling or recrossing. Every method takes PBEsol's prefactors, which treat the adatom alone, on a held slab, as a quantum harmonic oscillator. The prefactors haven't been checked against measurements, and an error of 0.1 eV in a barrier changes a rate 49-fold at 25 °C and 5.6-fold at 400 °C.", "hopping, in the easiest direction": {"prefactor": "2.1e12, 2.1e12, 2.1e12, 2.1e12 (from vibrations of 1.9, 2.6 and 5.1 THz at the site, and 2.5 and 4.9 THz across the saddle)", "PBEsol": "5.6e6, 7.3e7, 1.4e9, 7.1e9", "r²SCAN+rVV10": "5.3e7, 4.4e8, 5.0e9, 1.9e10", "RPBE": "2.3e7, 2.3e8, 3.1e9, 1.3e10", "fastest_over_slowest": "9.6, 6.1, 3.6, 2.7"}}, "routes_in_PBEsol": {"barrier for hopping, in the easiest direction": "Routes of this height span the whole plane. On the corrected potential one of them has 1 move, of 2.9 Å, and advances by (-1.4, -2.5) Å."}, "sites_and_saddles_in_PBEsol": {"lowest site": {"place": "0.3 Å from an fcc hollow (above no atom of the second layer)", "nearest_neighbours_A": "1 Ti at 2.34, 1 Ti at 2.35, 1 Ti at 2.43", "height_over_the_clean_slab's_outermost_atom_A": 1.61, "most_displaced_atom_of_the_slab": "Ti, by 0.24 Å", "adatom's_Hirshfeld_moment_muB_along_the_top_layer's": 0.0, "change_in_the_work_function_eV": -0.05, "atoms_around_the_adatom_A": "Ir 0.00 0.00 0.00; Ti -1.25 0.99 -1.72; Ti 0.23 -1.58 -1.72; Ti 1.61 0.93 -1.56; Ti -2.53 -1.46 -1.45; Ti 0.23 3.44 -1.55; Ti 3.10 -1.52 -1.55; Ti -1.25 -0.72 -3.84"}, "saddle of the hop": {"energy_over_the_lowest_site_eV": 0.33, "place": "0.3 Å from an hcp hollow (above an atom of the second layer)", "nearest_neighbours_A": "1 Ti at 2.31, 2 Ti at 2.42", "height_over_the_clean_slab's_outermost_atom_A": 1.64, "most_displaced_atom_of_the_slab": "Ti, by 0.22 Å", "adatom's_Hirshfeld_moment_muB_along_the_top_layer's": 0.0, "change_in_the_work_function_eV": -0.03, "adatom's_rough_share_of_the_motion_along_the_path": 0.61, "atoms_around_the_adatom_A": "Ir 0.00 0.00 0.00; Ti 0.00 1.38 -1.86; Ti -1.40 -1.19 -1.58; Ti 1.40 -1.19 -1.58; Ti -2.86 1.33 -1.50; Ti 2.86 1.33 -1.50; Ti 0.00 -0.43 -3.89; Ti 0.00 -3.76 -1.65"}}, "clean_surface": {"work_function_eV": {"PBEsol": 4.47, "r²SCAN+rVV10": 4.04, "RPBE": 4.0}, "top_layer's_d_band_centre_from_the_Fermi_level_eV": {"PBEsol": {"Ti": 1.05}}, "largest_Hirshfeld_moment_of_an_atom_muB": {"PBEsol": 0.77, "r²SCAN+rVV10": 1.68, "RPBE": 1.19}}, "free_atom": {"moment_muB": {"PBEsol": 3.0, "r²SCAN+rVV10": 3.0, "RPBE": 3.0}}, "notes_on_the_results": {"doubts": ["For the lowest site, saddle of the hop and clean slab, the program warned in PBEsol that it couldn't confirm the electronic state as the lowest."]}, "run_times": ["r²SCAN+rVV10 relaxation of a bulk metal in the DFT code (2 atoms): 12 s on 8 vCPUs (AMD EPYC).", "r²SCAN+rVV10 relaxation of a clean slab (64 atoms): 1,138 s on 16 vCPUs (AMD EPYC).", "PBEsol relaxation of a bulk metal in the DFT code (2 atoms): 9 s on 8 vCPUs (AMD EPYC).", "PBEsol relaxation of a clean slab, 2 runs (64 atoms): 132 to 874 s each on 16 vCPUs (AMD EPYC).", "search for sites and paths on the learned potential PET-MAD-S v1.6.0 (65 atoms): 270 s on 8 vCPUs (Intel Xeon).", "PBEsol single points that steer the search in the DFT code, 5 runs (65 atoms): 162 to 824 s each on 16 vCPUs (AMD EPYC, Intel Xeon).", "search for sites and paths on the learned potential PET-OMAD-S v1.0.0, corrected to the DFT points so far, 2 runs (65 atoms): 140 to 410 s each on 8 vCPUs (AMD EPYC).", "PBEsol points that settle a minimum, and its search for lower states, in the DFT code (65 atoms): 2,282 s on 16 vCPUs (AMD EPYC 9755).", "PBEsol points that settle a saddle, and its search for lower states, in the DFT code (65 atoms): 1,041 s on 16 vCPUs (AMD EPYC).", "PBEsol single point of a clean slab, with the search for lower states, in the DFT code (64 atoms): 888 s on 16 vCPUs (AMD EPYC).", "PBEsol states of a free atom in the DFT code (1 atoms): 30 s on 8 vCPUs (AMD EPYC).", "PBEsol single points for the adatom's vibrations in the DFT code, 2 runs (65 atoms): 329 to 699 s each on 16 vCPUs (AMD EPYC, AMD EPYC 9755).", "r²SCAN+rVV10 single point of a clean slab, with the search for lower states, in the DFT code (64 atoms): 842 s on 16 vCPUs (Intel Xeon).", "r²SCAN+rVV10 states of a free atom in the DFT code (1 atoms): 242 s on 8 vCPUs (AMD EPYC).", "r²SCAN+rVV10 points that settle a minimum, and its search for lower states, in the DFT code (65 atoms): 2,575 s on 16 vCPUs (Intel Xeon).", "r²SCAN+rVV10 points that settle a saddle, and its search for lower states, in the DFT code (65 atoms): 1,502 s on 16 vCPUs (AMD EPYC).", "RPBE relaxation of a bulk metal in the DFT code (2 atoms): 9 s on 8 vCPUs (AMD EPYC).", "RPBE relaxation of a clean slab, 2 runs (64 atoms): 93 to 278 s each on 16 vCPUs (AMD EPYC).", "RPBE single point of a clean slab, with the search for lower states, in the DFT code (64 atoms): 273 s on 16 vCPUs (AMD EPYC).", "RPBE states of a free atom in the DFT code (1 atoms): 49 s on 8 vCPUs (AMD EPYC).", "RPBE points that settle a minimum, and its search for lower states, in the DFT code (65 atoms): 639 s on 16 vCPUs (Intel Xeon).", "RPBE points that settle a saddle, and its search for lower states, in the DFT code (65 atoms): 838 s on 16 vCPUs (AMD EPYC)."]}